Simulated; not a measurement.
{"formula": "MgGaMoO4", "space_group": "Imma", "property": "effective masses", "method": {"name": "r²SCAN+U without spin–orbit coupling or phonons, as the bare bands' conductivity masses, averaged over each edge's carriers at 300 K", "program": "The DFT code and BoltzTraP2 26.3.1"}, "notes": ["A carrier's mass is the harmonic mean over directions.", "The distance to the next band is the least at one k-point, among the states within 0.1 eV of the edge.", "The masses are averaged over magnetic domains.", "The moments are held in their order, which a real crystal may have lost at 300 K. Another order, even of nearly the same energy, can halve or double a heavy mass.", "These masses can depend strongly on the U, and with the same U two codes differed by a quarter in one of our tests. Real carriers in such a crystal may hop as small polarons, which are left out.", "The remaining notes are on the crystal's structure and ground state.", "The gap in r²SCAN+U may be too narrow, but a U on Mo or W can also open a gap in a crystal that is really a metal.", "r²SCAN+U can choose the wrong magnetic order, or give one to a crystal that really has none."], "caution": "Some of these results are doubtful; see the notes after them.", "structure": {"cell": {"a": 5.904, "b": 6.056, "c": 8.593}, "sites": [["Mg", "4a", 0, 0, 0], ["Ga", "4e", 0, 0.25, 0.62], ["Mo", "4c", 0.25, 0.25, 0.25], ["O", "8h", 0, 0.004, 0.7541], ["O", "8i", 0.2413, 0.25, 0.0038]], "relaxed_in": "r²SCAN+U (U = 2.7 eV on Mo)", "starting_structure": "a calculated one from the Alexandria database"}, "values": {"electron_mass_mₑ": 0.47, "electron_masses_by_direction_mₑ": {"along c": 0.45, "along a": 0.47, "along b": 0.49}, "electron_density_of_states_mass_mₑ": 0.46, "effective_density_of_conduction_states_at_300_K_per_cm3": 7.8e+18, "distance_to_the_next_conduction_band_of_its_spin_eV": 0.94, "hole_mass_mₑ": 5.2, "hole_masses_by_direction_mₑ": {"along c": 3.5, "along b": 5.1, "along a": 10}, "hole_density_of_states_mass_mₑ": 7.7, "effective_density_of_valence_states_at_300_K_per_cm3": 5.3e+20, "distance_to_the_next_valence_band_of_its_spin_eV": 0.0}, "ground_state": {"method": "r²SCAN+U", "program": "dft", "energy_above_hull_meV_per_atom": 0, "magnetic_order": "antiferromagnetic"}, "notes_on_the_results": {"notes": ["The magnetic cell is twice as large as the crystal's primitive cell. That folds the bands, so the next band can be the same one, brought from another wavevector.", "The remaining notes are on the crystal's structure and ground state.", "A U works against bonds between atoms of Mo or W, and favours moments in their place. In this crystal, atoms of Mo or W have moments, and their polyhedra share edges or faces. Not all such neighbours really bond. But if these do, their moments, their couplings and the gap may be false, and a form with shorter bonds may be more stable. An oxide may also seem much more stable than it is: of 36 with such moments, the U lowered the energy above the hull in 28, and by over 100 meV per atom in 11."], "on_the_method": {"known_error": "We have no test on magnets or on bands as narrow as its holes', whose masses depend strongly on the functional and the U, and whose real carriers often hop as small polarons."}}, "run_times": {"this_property": ["r²SCAN+U single point with band energies, 5 runs (28 atoms, 120 k-points, spin-polarised): from 28 s (bands at 57 k-points) to 80 s (bands at 296 k-points) on 16 vCPUs (AMD EPYC), summing to 4.9 min.", "BoltzTraP2, band interpolation and Boltzmann transport (28 atoms, 10 bands, 502 irreducible k-points): 7 s on 4 vCPUs (AMD EPYC).", "Together these used 79 vCPU-minutes."]}}